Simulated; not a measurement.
{"formula": "YPO4", "space_group": "P6_222", "property": "lattice thermal conductivity", "of": {"temperature_K": 600}, "method": {"name": "the phonons' Boltzmann equation with three-phonon, four-phonon and isotope scattering, and wave-like tunnelling between branches, on forces from r²SCAN", "program": "The DFT code, phono3py 4.13 and FourPhonon 1.3, with our own scripts for the force constants", "known_error": "In our test of r²SCAN near 300 K on 7 crystals with such strongly damped phonons, it was typically a factor of 1.4 from the measured value, and mostly too low."}, "notes": ["The crystal is taken as perfectly ordered, and any mixing of its elements on one kind of site, as in a solid solution, would usually lower the conductivity, and greatly if their masses differ widely.", "The conductivity is a mean over directions, for the perfect lattice as it is at 0 K, whether or not that survives to this temperature.", "The force constants were fitted to the forces in 78 randomly displaced supercells, with Born charges found by perturbation theory with r²SCAN.", "The strongest bonds set the cubic forces' share, which says little of a loosely held atom.", "The carriers' medians are weighted by the heat that each mode carries, and that of the free path needn't be the product of the other two. These medians follow whichever modes still carry the heat, so more scattering can raise them.", "Branches are counted from the lowest at each wavevector.", "The phonons' mesh has 441 wavevectors, and a listed mode's share of the heat is that of all its equivalent wavevectors together. The modes nearest Γ also stand for the longer waves that the mesh misses, so their shares, and those of the lowest frequencies, depend on the mesh. The four-phonon rates are sampled at random, so the lifetime and share of a mode that is scattered mostly that way can be far off.", "Tunnelling between branches is in the conductivity, and is left out of the shares of the heat and of the medians.", "Wavevectors q are in the reciprocal axes of the conventional cell.", "The remaining notes are on the crystal's structure and ground state.", "The gap in r²SCAN is typically 20 to 30% too narrow, by our tests."], "caution": "Some of these results are doubtful; see the notes after them.", "structure": {"cell": {"a": 6.873, "c": 6.25}, "sites": [["Y", "3c", 0.5, 0, 0], ["P", "3d", 0.5, 0, 0.5], ["O", "12k", 0.1404, 0.4436, 0.3183]], "relaxed_in": "r²SCAN", "starting_structure": "a calculated one from the Alexandria database"}, "values": {"conductivity_W_per_m_K": 2.1, "conductivity_by_axis_W_per_m_K": {"a": 1.8, "b": 1.8, "c": 2.7}, "isotopically_pure_conductivity_W_per_m_K": 2.1, "conductivity_in_100_nm_grains_W_per_m_K": 1.9, "conductivity_by_axis_within_one_100_nm_grain_W_per_m_K": {"a": 1.6, "b": 1.6, "c": 2.5}, "frequency_below_which_heat_is_carried_in_100_nm_grains_cm-1": {"50%": 71, "90%": 483}, "percent_of_heat_by_the_lowest_three_branches_in_100_nm_grains": 54, "lattice_thermal_diffusivity_mm2_per_s": 0.83, "isochoric_heat_capacity_MJ_per_m3_K": 2.53, "heat_carriers": {"median_free_path_nm": 7.2, "median_speed_km_per_s": 3.4, "median_lifetime_ps": 1.9, "percent_of_heat_capacity_that_carries_half_the_heat": 1.3}, "frequency_below_which_heat_is_carried_cm-1": {"50%": 70, "90%": 407}, "percent_of_heat_by_frequency_cm-1": {"0 to 100": 69, "100 to 200": 16, "200 to 300": 4, "300 to 400": 2, "400 to 500": 2, "500 to 600": 4, "over 600": 5}, "percent_of_heat_by_branch": {"1": 24, "2": 24, "3": 8, "4": 18, "5": 1, "6": 1, "7 to 54": 23}, "modes_that_carry_the_most_heat": [{"branch": 4, "at": "q = (1/7, 0, 1/9)", "equivalent_wavevectors": 12, "frequency_cm-1": 71, "speed_km_per_s": 6.6, "lifetime_ps": 2.7, "percent_of_heat": 5.6}, {"branch": 2, "at": "q = (1/7, 0, 0)", "equivalent_wavevectors": 6, "frequency_cm-1": 30, "speed_km_per_s": 3.6, "lifetime_ps": 14, "percent_of_heat": 5.3}, {"branch": 4, "at": "q = (1/7, 0, 0)", "equivalent_wavevectors": 6, "frequency_cm-1": 57, "speed_km_per_s": 6.7, "lifetime_ps": 3.8, "percent_of_heat": 4.8}, {"branch": 2, "at": "q = (1/7, 0, 1/9)", "equivalent_wavevectors": 12, "frequency_cm-1": 44, "speed_km_per_s": 4.3, "lifetime_ps": 4.7, "percent_of_heat": 3.9}, {"branch": 1, "at": "q = (2/7, 1/7, 1/9)", "equivalent_wavevectors": 24, "frequency_cm-1": 57, "speed_km_per_s": 4.4, "lifetime_ps": 2.1, "percent_of_heat": 2.6}, {"branch": 2, "at": "q = (0, 0, 1/9)", "equivalent_wavevectors": 2, "frequency_cm-1": 22, "speed_km_per_s": 3.8, "lifetime_ps": 23, "percent_of_heat": 2.2}, {"branch": 1, "at": "q = (0, 0, 1/9)", "equivalent_wavevectors": 2, "frequency_cm-1": 22, "speed_km_per_s": 3.6, "lifetime_ps": 24, "percent_of_heat": 2.1}, {"branch": 1, "at": "q = (1/7, 0, 1/9)", "equivalent_wavevectors": 12, "frequency_cm-1": 33, "speed_km_per_s": 2.9, "lifetime_ps": 5.1, "percent_of_heat": 2.0}], "heat_capacity_weighted_anharmonic_linewidth_percent_of_frequency": 4.4, "cubic_forces_at_classical_thermal_displacements_percent_of_harmonic": 18, "four_phonon_percent_of_heat_carrying_phonons_scattering": 16, "tunnelling_percent_of_conductivity": 26}, "ground_state": {"method": "r²SCAN", "program": "dft", "energy_above_hull_meV_per_atom": 50, "magnetic_order": "none"}, "notes_on_the_results": {"notes": ["The conductivity would be 19% higher without four-phonon scattering, and unchanged in the relaxation-time approximation.", "Our own correction for the longest sound waves, which phono3py's mesh samples poorly, gives 8% of the conductivity.", "The grains' walls are taken to scatter every phonon. The conductivity in grains includes 0.56 W/(m K) of tunnelling, which was calculated again with the walls' scattering added to the modes' widths. The values by axis within one grain include tunnelling.", "Tunnelling isn't calculated again for the mean values without four-phonon scattering and with one isotope of each element, but is held at 0.56 W/(m K).", "By the fitted force constants, the lowest optical mode at Γ is 38 cm⁻¹, moving the atoms mostly perpendicular to c, with 49% of its kinetic energy on O, 26% on P and 25% on Y; and the lowest mode of the waves that double the cell, at M, is 26 cm⁻¹, moving the atoms mostly perpendicular to c, with 40% of its kinetic energy on O, 40% on Y and 20% on P. Under 40 cm⁻¹ the fit can be off by tens of cm⁻¹, and can hide a weak instability. A mode can be low because its atoms are heavy, so these shares needn't show which atom is held most loosely.", "At 600 K its phonons are strongly damped. Heat then also shifts their frequencies, which is left out, and can change the value by a third or more.", "A separate calculation of its harmonic spectrum, by frozen waves, found no imaginary mode at its own wavevectors.", "The remaining notes are on the crystal's structure and ground state.", "The crystal lies 50 meV per atom above another structure of this formula, a measured one (COD 1530427) in space group I4_1/amd."]}, "run_times": {"this_property": ["Drawing of randomly displaced supercells: 2 s on 4 vCPUs (Intel Xeon).", "r²SCAN single point, 36 runs: from 12 s (54 atoms, 2 k-points) to 54 s (90 atoms, 2 k-points) on 4 vCPUs (Intel Xeon), summing to 17 min.", "r²SCAN single point, 46 runs: from 8 s to 25 s (both of those: 72 atoms, 4 k-points) on 16 vCPUs (Intel Xeon), summing to 11 min.", "r²SCAN DFPT permittivity and Born charges with their ground state (18 atoms, 4×4×4 k-mesh, further k-points of its own for the field's response): 12 s on 16 vCPUs (Intel Xeon).", "phono3py and FourPhonon, phonon Boltzmann transport with three-phonon scattering and randomly sampled four-phonon processes, after a fit of force constants to given forces (18 atoms, 441 three-phonon q-points): 3.3 min on 16 vCPUs (AMD EPYC).", "Together these used 4.9 vCPU-hours."]}}